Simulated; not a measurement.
{"formula": "Pd5Zn2As", "space_group": "Pbam", "property": "relaxed structure and formation energy", "method": {"name": "r²SCAN", "program": "dft", "known_error": "On alloys and other crystals with few anions or none in our tests, it missed measured formation enthalpies by 0.05 eV per atom and volumes by 1.5% on average. Its competing phases and elements may have used any of our builds. Put on one zero, their energies agreed within 0.13 meV per atom in nine of ten, but about one magnetic run in fifty ended in another state."}, "notes": ["A learned potential took the relaxation's first steps, and DFT finished it. No distortion of lower symmetry was looked for, except any that an order of spins or orbitals brings, so the crystal may be unstable against one.", "The hull is built from a list of measured and predicted phases of these elements, in the same method. Most of those were relaxed by a learned potential and then loosely by DFT, which in a few left the potential's cell as it was.", "In our tests the cohesive energies of 22 transition metals missed by 0.4 eV per atom on average, and a compound carries its elements' errors in proportion.", "The states at the Fermi level are averaged over about 0.1 eV.", "A label such as Pd1 counts that element's sites, in the structure's order.", "The formation energy is relative to fcc Pd (ferromagnetic in r²SCAN, unlike the real metal; the moments lower that metal by about 10 meV per Pd atom), hcp Zn and black As (not its usual form).", "Our list of phases has no other structure of this formula, so none was compared."], "values": {"formation_energy_eV_per_atom": -0.483, "energy_above_hull_meV_per_atom": 0, "cohesive_energy_eV_per_atom": 3.77, "band_gap_eV": 0.0, "states_at_fermi_level_per_eV_per_atom": 0.34, "unenhanced_sommerfeld_coefficient_mJ_per_K2_per_mol_of_atoms": 0.81, "density_g_per_cm3": 10.47, "volume_Å3_per_atom": 14.63, "magnetic_order": "none", "dimensions_of_bonding": 3, "is_polar": false, "nearest_neighbours_Å": {"Pd–As": 2.48, "Pd–Zn": 2.56}, "neighbours": {"Pd1": "4 Zn at 2.67 Å, 2 As at 2.77 Å and 6 Pd (2 at 2.87 and 4 at 2.88 Å)", "Pd2": "1 As at 2.48 Å, 4 Zn (2 at 2.62 and 2 at 2.72 Å) and 7 Pd at 2.80 to 2.93 Å", "Pd3": "2 As at 2.50 Å, 4 Zn at 2.56 to 3.07 Å and 7 Pd (2 at 2.88, 2 at 2.90 and 3 at 2.93 Å)", "Zn": "10 Pd at 2.56 to 3.07 Å", "As": "8 Pd (2 at 2.48, 4 at 2.50 and 2 at 2.77 Å)"}, "shortest_distances_of_other_pairs_Å": {"Zn–Zn": 3.47}, "lowest_mixture_of_other_formulas": [{"formula": "PdZn", "space_group": "P4/mmm", "share_of_atoms": 0.417, "formation_energy_eV_per_atom": -0.596, "structure_is_from": "the Materials Project"}, {"formula": "Pd5As2", "space_group": "P6_3", "share_of_atoms": 0.292, "formation_energy_eV_per_atom": -0.376, "structure_is_by_analogy": true}, {"formula": "Pd5ZnAs", "space_group": "P4/mmm", "share_of_atoms": 0.292, "formation_energy_eV_per_atom": -0.427, "structure_is_by_analogy": true}], "energy_above_that_mixture_meV_per_atom": 0}, "structure": {"cell": {"a": 5.535, "b": 10.447, "c": 4.048}, "sites": [["Pd", "2a", 0, 0, 0], ["Pd", "4g", 0.1034, 0.2694, 0], ["Pd", "4h", 0.1834, 0.6014, 0.5], ["Zn", "4h", 0.1366, 0.8503, 0.5], ["As", "2c", 0, 0.5, 0]], "relaxed_in": "r²SCAN", "before_relaxation": {"source": "a calculated one from the Alexandria database", "space_group": "Pbam", "cell": {"a": 5.576, "b": 10.57, "c": 4.091}, "sites": [["Pd", "2a", 0, 0, 0], ["Pd", "4g", 0.1037, 0.2697, 0], ["Pd", "4h", 0.1812, 0.601, 0.5], ["Zn", "4h", 0.1365, 0.8503, 0.5], ["As", "2c", 0, 0.5, 0]]}}, "notes_on_the_results": {"notes": ["The relaxed crystal is itself among the listed phases, one from Alexandria.", "No lower state came from starting with parallel spins."]}, "run_times": {"relaxation_and_ground_state": ["The learned potential PET-MAD, first guess at the structure, which DFT may not use (16 atoms): 14 s on 4 vCPUs (Intel Xeon).", "r²SCAN single point, 5 runs (16 atoms): from 20 s (140 k-points, light settings) to 35 s (140 k-points, spin-polarised, light settings) on 4 vCPUs, summing to 2.4 min.", "r²SCAN relaxation, 2 runs (16 atoms): 56 s (180 k-points, 5 steps) and 65 s (378 k-points, 4 steps) on 4 vCPUs (Intel Xeon 6975P-C).", "r²SCAN single point with band energies (16 atoms, 192 k-points, bands at 183 k-points): 25 s on 16 vCPUs (AMD EPYC).", "Together these used 25 vCPU-minutes."]}}